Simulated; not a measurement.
{"material": "Ho on ZnO(0001)", "family": "contacts to zinc oxide and gallium oxide", "design": {"semiconductor": "ZnO", "face": "(0001)", "contact": "Ho"}, "method": "Our DFT code. The contact is strained by up to 7% to fit the semiconductor's face, in up to eight orientations. For each, the learned potential PET-MAD searches where the two crystals end and how their outer atoms lie. Cells are ranked by its interface energy plus its energy for straining 1 nm of the contact. The lowest four, of those within 0.4 J/m² of the lowest, are relaxed in r²SCAN with PAW at 480 eV. Each alternates semiconductor and contact, with no vacuum and two interfaces, which are searched separately. Unless the face is polar, its barrier is the mean of the two. The electrostatic potential in the semiconductor's middle places the bulk's HSE06 band edges against r²SCAN's Fermi level, and the result is the mean over the cells. A cell's k-mesh is shifted to leave out the zone's centre and its other high-symmetry points, so that r²SCAN's narrow gap holds the Fermi level back less. VASP supplied the edges' small steps from the k-mesh to the true extrema, and the valence edge's rise by spin–orbit coupling.", "check_against_measurements": {"summary": "This method failed its comparison with measurements on such contacts. Against published electron barriers of 28 contacts on ZnO and β-Ga₂O₃, it was 0.57 eV off (root mean square), and 0.28 eV too low on average. The difference between two contacts was 0.75 eV off, which is worse than the 0.25 eV of predicting none, as it makes barriers vary with the metal far more than measured ones do. Compounds and interface energies are unchecked. That comparison came before the search was made to favour stoichiometric faces, and a rerun of most of its cases was still worse than predicting none. The calculated gaps of ZnO and β-Ga₂O₃ are only 2.50 and 4.19 eV, against a measured 3.35 (as quoted in Allen's thesis, University of Canterbury, 2008) and 4.88 (as quoted by Mock et al., Physical Review B 96, 245205, 2017), so hole barriers are probably too low. So these values are this method's, and aren't known to be a real contact's.", "properties": {}}, "known_limit": "Where our DFT code holds a lanthanide's 4f shell in the core, it uses pslibrary's PAW files with an added f projector. That projector was set by agreement with VASP, so a repeat in VASP isn't wholly independent.", "no_result": "1 of its 1 cells gave no result, as their electrons didn't reach self-consistency, their distances or energies were impossible, or their runs were lost.", "run_times": ["structure search with the learned potential PET-MAD (95 atoms): 439 s on 16 vCPUs (AMD EPYC).", "r²SCAN relaxation in our DFT code (95 atoms): 116 s on 16 vCPUs (AMD EPYC).", "r²SCAN single point in our DFT code (95 atoms): 381 s on 16 vCPUs (AMD EPYC)."]}